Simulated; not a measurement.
{"formula": "CaMgSi2O6", "space_group": "C2/c", "property": "point defect", "of": {"defect": "Mg vacancy"}, "method": {"name": "DD-RSH-CAM supercell at one k-point, with the atoms held where r²SCAN left them after a search in PBEsol, and corrected for its size", "program": "VASP 6.6.1, with our DFT code for the band gap and the permittivities, and pydefect 0.10.1 for the correction"}, "notes": ["Charges from +4 to −2 were calculated, in a supercell of 60 atoms whose images lie 9.6 Å apart. There, at one mean-value k-point, away from Γ, VASP relaxed 50 defect structures with PBEsol, and then, with r²SCAN, the best at each charge that the defect held. A relaxation stops, often at its first step in the second functional, once it is predicted to gain under 4 meV more in the first or 8 meV in the second, and that gain is counted. One that runs out of steps may have up to 50 meV left. The size correction (after Kumagai and Oba) uses a static permittivity of 6.0 to 7.0 by axis.", "Only the nearest neighbours are listed, so longer bonds may be left out.", "In our tests on nine oxides of Zn, Cd or main-group metals, DD-RSH-CAM's gap was always wider than the measured one, by 0.7 eV on average. So this gap may be too wide, and levels may lie nearer one edge or both than is given.", "The remaining notes are on the crystal's structure and ground state.", "The gap in r²SCAN is typically 20 to 30% too narrow, by our tests."], "caution": "Some of these results are doubtful; see the notes after them.", "structure": {"cell": {"a": 10.012, "b": 9.699, "c": 5.505, "beta": 110.84}, "sites": [["Ca", "4e", 0, 0.107, 0.25], ["Mg", "4e", 0, 0.7601, 0.25], ["Si", "8f", 0.1996, 0.417, 0.1987], ["O", "8f", 0.1143, 0.2751, 0.1114], ["O", "8f", 0.1272, 0.096, 0.6861], ["O", "8f", 0.1547, 0.4882, 0.4315]], "relaxed_in": "r²SCAN", "starting_structure": "a calculated one from the Materials Project"}, "values": {"host_band_gap_eV": 9.04, "stable_charges": null, "transition_levels": [{"charges": "+4/+1", "above_valence_band_eV": null, "below_conduction_band_eV": null}, {"charges": "+1/-1", "above_valence_band_eV": null, "below_conduction_band_eV": null}, {"charges": "-1/-2", "above_valence_band_eV": 4.22, "below_conduction_band_eV": 4.82}]}, "ground_state": {"method": "r²SCAN", "program": "our DFT code", "energy_above_hull_meV_per_atom": 80, "magnetic_order": "none"}, "notes_on_the_results": {"notes": ["VASP then ran DD-RSH-CAM on six of the defect's structures and on the perfect cell, with the atoms held. Those are the states that were stable in r²SCAN or might become so, and the hybrid hasn't tested any other charge. The valence-band top is the perfect cell's highest level, moved by r²SCAN's step from its k-point to the true top, and the gap of 9.0 eV is DD-RSH-CAM's by our DFT code. DD-RSH-CAM's share of exact exchange falls from 100% at short range to 38% at long range, which is the inverse of the crystal's electronic permittivity, and is half way between at 0.3 Å.", "As the Fermi level rises through the gap, the defect's charge seems to go from +4 to +1, then −1, then −2. (+4/+1) isn't settled: at a charge of +2, a further electron may well be held like the one before it, but this method can't show by how much. The charge of +1 may not be stable at all, since the state at a charge of +2 may lie lower. (+1/−1) isn't settled: at a charge of 0, a further hole may well be held like the one before it, but this method can't show by how much. Whatever that state's energy, the charges +1 and −1 cross 2.93 eV above the valence-band top and 6.11 eV below the conduction-band bottom, so the acceptor level is at least that deep. The charge of +1 may not be stable at all, since the state at a charge of 0 may lie lower. (−1/−2) lies 4.22 eV above the valence-band top and 4.82 eV below the conduction-band bottom.", "Counting from the valence-band top, the study from r²SCAN's energies, in HSE06's gap of 6.5 eV, has (+4/+1) unsettled at 0.29 eV; (+1/−1) unsettled at 0.83 eV; (−1/−2) at 3.09 eV. That puts (−1/−2) 3.41 eV below HSE06's conduction-band bottom. That study's energy at a charge of −1 isn't plain r²SCAN's, whose self-interaction tends to spread a carrier. The trapped hole's energy is taken from its orbital, as calculated in the same structure without that carrier. Not all of that study's levels are settled.", "At a charge of −2, its 4 nearest O (at first 1.94 to 2.00 Å away) move about 0.3 Å outwards. At a charge of −1, with one unpaired electron and 90% of the atoms' spin on one O, its 4 nearest O (at first 1.94 to 2.00 Å away) move by 0.2 to 0.4 Å outwards. At a charge of +1, with one unpaired electron and 81% of the atoms' spin on one O, one O atom nearby moves 2.2 Å, into the empty site, and then has 1 O at 1.38 Å. At a charge of +4, one O atom nearby moves 1.7 Å, into the empty site, and then has 2 O at 1.42 to 1.61 Å, while one other O atom moves 1.7 Å towards the site, and 4 atoms have between them formed 2 O–O bonds of 1.42 Å.", "At a charge of +4, DD-RSH-CAM leaves a force of 3.0 eV/Å, net of any in the perfect cell, on an atom, so that state might gain up to some tenths of an eV by relaxing. With self-interaction taken out, the study in r²SCAN traps a hole 3.09 eV from the valence-band top, at a charge of −1. Methods can differ by half an eV or more on such a carrier, even on one structure.", "At a charge of +4, +2 and 0 at least one starting structure didn't settle, or rearranged the whole cell, and is left out. At a charge of 0 or above, the vacancy's holes can bond the anions around it in many ways. So further starting structures brought those anions together, or moved one towards the empty site. The most promising new structures, if any, were also relaxed in r²SCAN, and count where it finds them clearly lower. A still lower one isn't ruled out.", "These further numbers aren't settled. By DD-RSH-CAM's own states, at +4, +3, +1, −1 and −2, (+4/+1) lies 1.86 eV above the valence-band top.", "The remaining notes are on the crystal's structure and ground state.", "The crystal lies 80 meV per atom above another structure of this formula, a measured one (COD 1000007) in space group C2/c too but with its atoms arranged differently."], "on_the_method": {"known_error": "This sort of defect wasn't checked systematically, but donors' levels deeper than 0.1 eV were 0.4 eV from measured ones on average, and anion vacancies' 0.2 eV."}}, "run_times": {"this_property": ["Our DFT code, r²SCAN DFPT permittivity and Born charges with their ground state (20 atoms, 36 k-points, further k-points of its own for the field's response): 23 s on 16 vCPUs (Intel Xeon).", "Our DFT code, RPA@r²SCAN dielectric matrix at one q-point with its ground state (20 atoms, 2 k-points, 1,042 empty bands, 150 eV screening cutoff): 13 s on 16 vCPUs (AMD EPYC).", "Our DFT code, DD-RSH-CAM single point (20 atoms, 24 k-points): 24 s on 16 vCPUs (AMD EPYC).", "Our DFT code, DD-RSH-CAM's screened stand-in single point with band energies (20 atoms, 24 k-points, bands at 1 k-point): 72 s on 16 vCPUs (Intel Xeon).", "Our DFT code, r²SCAN single point (20 atoms, 36 k-points): 12 s on 4 vCPUs (AMD EPYC).", "Our DFT code, HSE06 single point with band energies (20 atoms, 24 k-points, bands at 1 k-point): 49 s on 16 vCPUs (AMD EPYC).", "Our DFT code, r²SCAN single point with band energies (20 atoms, 75 k-points, bands at 4 k-points): 17 s on 4 vCPUs (AMD EPYC).", "Our DFT code, r²SCAN DFPT Γ-point phonons, permittivity and Born charges with their ground state (20 atoms, 36 k-points, further k-points of its own for the field's response): 26 s on 16 vCPUs (AMD EPYC).", "pydefect, finite-size charge corrections, 64 runs: 2 to 4 s each on 4 vCPUs (AMD EPYC), summing to 2.4 min.", "Its runs, timed or not, include those on the perfect crystal, and the semilocal search for the defect's structures."]}}